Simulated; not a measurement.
{"material": "amorphous Al₀.₉Ba₀.₁O₁.₄₅ on monolayer MoSe₂", "family": "amorphous insulators on monolayer channels", "design": {"channel": "MoSe2", "host": "Al", "guest": "Ba", "share": 0.1, "nitrogen": 0}, "what": "one periodic stack of amorphous Al₀.₉Ba₀.₁O₁.₄₅ and monolayer MoSe₂, with two interfaces", "formula": "Al52Ba6Mo12H8O88Se24", "method": "A stack is periodic, with one perfect trigonal prismatic sheet of 12 formula units between the two faces of a film of the insulator. The film was melted and quenched alone by the learned potential PET-MAD, with every mass set to 25 u, and four hydrogens on each face, which extra anions balance (two H₂O in an oxide). Restraints kept it within 21 Å, the anions apart, and each hydrogen on an anion near its face. That potential, with D3's dispersion, laid the sheet on the film and set the stack's height. Then r²SCAN+rVV10 relaxed its atoms for up to about eight steps at Γ, and r²SCAN at one other k-point lined up the sheet and the film's middle by the potentials at their atoms. The insulator's edges are medians over 6 cells of the glass alone, which PET-MAD quenched and r²SCAN relaxed. They are from PBE0 with 1/ε∞ of exact exchange, in one snapshot of PET-MAD's zero-point and 300 K vibrations. The sheet is cut from the 2H crystal, as r²SCAN+rVV10 relaxes that. Its edges are the free sheet's in HSE06, each moved as spin–orbit coupling moves r²SCAN's. The code is our DFT code, but for the crystal, the spin–orbit shifts and the glass's ε∞, which are VASP's.", "check_against_measurements": {"summary": "This method failed its check, against 20 barriers for holes by photoemission on MoS₂ and WS₂ of one or more layers. A change of insulator was 1.31 eV off (root mean square), where 0.5 was allowed and predicting no change gives 1.28. The values were 1.0 eV off, and the worst, one each of TiO₂ and ZnO, 2.5 eV. Three changes of channel on silica were 0.95 eV off, against 0.57. Six conduction edges by internal photoemission were from 0.4 eV too low to 1.4 eV too high. These figures are from before hydrogen was tethered to the anions in the melt. The channel's gap, which the barrier for electrons subtracts, is unchecked, as are the density, the permittivity and the bonds.", "properties": {}}, "caveats": ["The barriers rest on the dipoles of the film's faces, which the potential and the assumed amount of hydrogen set, and the standard errors leave that out. The potential feels no long-range field, and nothing keeps a film unpolarised. So a stack's barriers are for the film's middle, between faces whose own can differ by 2 eV. An insulator that is grown on a sheet may meet it quite differently, and its screening of the sheet's gap isn't included.", "A stack has a gap if r²SCAN gives it over 0.3 eV at its one k-point. The others are averaged in, and the mean is unsound if they are the majority.", "By our own rule, a cell is partly crystallised if its cations' strongest Bragg peak is over half a perfect crystal's. Glassy ones have 0.15 to 0.4 of it, and some lie between.", "The hybrid's gaps of these glasses can miss those of real films by about 2 eV either way. Silica's is 9.9 eV against a measured 8.9 (Afanas'ev and Stesmans, 2000).", "The quick quench leaves defects in some films, such as molecules of water, or silicon with under four anions."], "this_stack": {"electron_barrier_ev": 2.587, "hole_barrier_ev": 2.795, "r2scan_gap_at_one_k_point_ev": 1.977}, "mean_of_all_stacks": {"electron_barrier_ev": 2.26, "hole_barrier_ev": 3.121, "percent_with_a_gap": 100.0}, "partly_crystallised": false, "strongest_bragg_peak_of_the_cations": 0.168, "closest_pair_across_without_hydrogen": {"atoms": "Se–O", "angstrom": 2.87}, "hydrogens_on_no_anion": 0, "oxygens_with_two_or_more_hydrogens": 0, "quench_ps": 15.0, "structure_from_learned_potential": {"lattice_angstrom": [[11.46, 0.0, 0.0], [-5.73, 9.924, 0.0], [0.0, 0.0, 26.274]], "sites_fractional": [["Mo", 0.1533, 0.6511, 0.067], ["Se", 0.8208, 0.3195, 0.0038], ["Se", 0.8209, 0.3166, 0.1291], ["Mo", 0.3184, 0.9835, 0.066], ["Se", 0.9851, 0.6508, 0.0043], ["Se", 0.9877, 0.6528, 0.1298], ["Mo", 0.1525, 0.1502, 0.0665], ["Se", 0.8199, 0.8186, 0.0044], ["Se", 0.8202, 0.8192, 0.1301], ["Mo", 0.32, 0.4845, 0.066], ["Se", 0.9866, 0.1512, 0.0035], ["Se", 0.9868, 0.151, 0.1299], ["Mo", 0.486, 0.818, 0.0662], ["Se", 0.1515, 0.484, 0.0043], ["Se", 0.1548, 0.4843, 0.1293], ["Mo", 0.4835, 0.315, 0.0671], ["Se", 0.152, 0.9841, 0.0032], ["Se", 0.1531, 0.9844, 0.1295], ["Mo", 0.6533, 0.6528, 0.0676], ["Se", 0.3191, 0.317, 0.0035], ["Se", 0.3181, 0.3177, 0.1296], ["Mo", 0.8204, 0.985, 0.0669], ["Se", 0.4878, 0.6517, 0.0035], ["Se", 0.4849, 0.6519, 0.1294], ["Mo", 0.6524, 0.1512, 0.0661], ["Se", 0.3184, 0.8164, 0.0032], ["Se", 0.32, 0.8182, 0.1294], ["Mo", 0.8203, 0.4844, 0.0679], ["Se", 0.4853, 0.1511, 0.0032], ["Se", 0.4847, 0.1485, 0.1291], ["Mo", 0.9866, 0.8193, 0.0668], ["Se", 0.6525, 0.4829, 0.0058], ["Se", 0.6502, 0.4826, 0.1302], ["Mo", 0.9871, 0.3172, 0.0669], ["Se", 0.6536, 0.985, 0.0034], ["Se", 0.6524, 0.9851, 0.1292], ["O", 0.2396, 0.969, 0.3931], ["Al", 0.9222, 0.7756, 0.5026], ["Al", 0.1949, 0.3978, 0.7738], ["O", 0.026, 0.257, 0.7758], ["Al", 0.209, 0.3482, 0.4633], ["O", 0.7946, 0.299, 0.4926], ["O", 0.6125, 0.5575, 0.529], ["O", 0.8746, 0.9908, 0.7505], ["O", 0.6989, 0.6552, 0.9026], ["O", 0.6557, 0.9679, 0.4707], ["O", 0.5474, 0.4059, 0.2866], ["O", 0.368, 0.1483, 0.6238], ["O", 0.394, 0.6141, 0.5334], ["O", 0.7855, 0.1021, 0.8288], ["Al", 0.5523, 0.6568, 0.3847], ["Al", 0.6382, 0.2771, 0.514], ["Al", 0.2603, 0.949, 0.4576], ["Al", 0.1174, 0.0513, 0.4988], ["O", 0.125, 0.6487, 0.541], ["O", 0.7853, 0.7686, 0.6894], ["Al", 0.8678, 0.3382, 0.6264], ["O", 0.4857, 0.8989, 0.5644], ["O", 0.6369, 0.5117, 0.3912], ["O", 0.3578, 0.8665, 0.4613], ["O", 0.1633, 0.2267, 0.6504], ["O", 0.2067, 0.8635, 0.6132], ["O", 0.352, 0.0214, 0.8647], ["O", 0.0019, 0.2478, 0.2785], ["O", 0.2531, 0.9762, 0.7134], ["Al", 0.6499, 0.5423, 0.46], ["Al", 0.6177, 0.0815, 0.3388], ["O", 0.4988, 0.6374, 0.8285], ["O", 0.1999, 0.5239, 0.3095], ["O", 0.2062, 0.4599, 0.7124], ["O", 0.7989, 0.7628, 0.8144], ["Al", 0.7264, 0.6012, 0.8444], ["O", 0.6987, 0.1893, 0.39], ["O", 0.863, 0.4741, 0.6556], ["Al", 0.0402, 0.4088, 0.2742], ["Al", 0.4875, 0.5182, 0.7838], ["O", 0.4548, 0.9584, 0.3641], ["O", 0.9559, 0.3763, 0.5708], ["O", 0.9638, 0.4899, 0.3152], ["Al", 0.1017, 0.7733, 0.5658], ["Al", 0.0104, 0.1807, 0.408], ["O", 0.8801, 0.94, 0.2787], ["Ba", 0.0695, 0.6009, 0.8663], ["O", 0.6877, 0.7836, 0.3543], ["O", 0.0959, 0.6859, 0.7138], ["O", 0.4228, 0.2392, 0.3804], ["Al", 0.9275, 0.2643, 0.5164], ["Al", 0.2797, 0.5014, 0.3634], ["O", 0.1019, 0.7366, 0.2854], ["Al", 0.1458, 0.8342, 0.7478], ["O", 0.9657, 0.8148, 0.358], ["O", 0.9206, 0.9299, 0.492], ["Al", 0.3569, 0.8068, 0.3979], ["Al", 0.5033, 0.9454, 0.5025], ["Al", 0.9237, 0.0932, 0.8041], ["Ba", 0.3489, 0.7137, 0.7256], ["O", 0.4866, 0.0339, 0.6641], ["O", 0.5563, 0.1141, 0.4896], ["O", 0.0248, 0.4966, 0.223], ["O", 0.1115, 0.8764, 0.4949], ["Al", 0.8808, 0.0929, 0.2989], ["Al", 0.4143, 0.2652, 0.4483], ["Al", 0.9661, 0.591, 0.2548], ["Ba", 0.403, 0.1898, 0.7691], ["Al", 0.3737, 0.5402, 0.592], ["O", 0.8334, 0.5325, 0.8421], ["O", 0.2833, 0.5049, 0.909], ["O", 0.4259, 0.4972, 0.3534], ["Al", 0.7903, 0.9674, 0.5074], ["O", 0.6753, 0.9367, 0.6468], ["Al", 0.5092, 0.4034, 0.3493], ["Al", 0.8582, 0.8743, 0.3455], ["Ba", 0.9348, 0.9791, 0.625], ["O", 0.1125, 0.3862, 0.5051], ["O", 0.6512, 0.2872, 0.2279], ["Al", 0.664, 0.1109, 0.7917], ["Al", 0.9085, 0.2726, 0.7354], ["O", 0.7917, 0.5435, 0.7355], ["O", 0.9799, 0.0248, 0.8503], ["Al", 0.2675, 0.2175, 0.6042], ["Al", 0.9755, 0.8776, 0.8346], ["O", 0.6459, 0.5431, 0.6367], ["O", 0.644, 0.2511, 0.7987], ["O", 0.5038, 0.6773, 0.628], ["Al", 0.5775, 0.8419, 0.5959], ["O", 0.3931, 0.3943, 0.5919], ["O", 0.5932, 0.667, 0.4499], ["O", 0.9433, 0.761, 0.5675], ["O", 0.738, 0.1388, 0.7283], ["O", 0.5873, 0.3584, 0.4704], ["Al", 0.3727, 0.8924, 0.836], ["Ba", 0.662, 0.8646, 0.8733], ["Al", 0.1323, 0.628, 0.3236], ["O", 0.9333, 0.0596, 0.3607], ["Al", 0.6679, 0.4404, 0.244], ["Al", 0.7169, 0.1434, 0.4506], ["O", 0.9055, 0.4142, 0.7595], ["O", 0.3067, 0.1116, 0.4795], ["Al", 0.556, 0.6709, 0.513], ["O", 0.2434, 0.0, 0.3042], ["Al", 0.5463, 0.2052, 0.6334], ["O", 0.3283, 0.3692, 0.7856], ["O", 0.8185, 0.5843, 0.2411], ["Al", 0.3503, 0.6103, 0.8563], ["O", 0.149, 0.1154, 0.5595], ["O", 0.7193, 0.0604, 0.2981], ["O", 0.5225, 0.1455, 0.3073], ["O", 0.2294, 0.8093, 0.7985], ["Al", 0.7477, 0.4241, 0.79], ["Al", 0.1262, 0.853, 0.3435], ["O", 0.7057, 0.2014, 0.6263], ["O", 0.0512, 0.823, 0.879], ["Al", 0.3134, 0.9866, 0.6522], ["O", 0.6003, 0.3176, 0.5749], ["Al", 0.6183, 0.6613, 0.6726], ["O", 0.1843, 0.7298, 0.3761], ["O", 0.6047, 0.4705, 0.8049], ["O", 0.3732, 0.389, 0.4618], ["O", 0.9618, 0.2984, 0.6704], ["O", 0.5182, 0.5999, 0.7255], ["Al", 0.3805, 0.0773, 0.3507], ["Al", 0.7106, 0.4689, 0.6777], ["Al", 0.8507, 0.8307, 0.7487], ["Al", 0.1385, 0.361, 0.6597], ["O", 0.5143, 0.9583, 0.7966], ["O", 0.8652, 0.1074, 0.5474], ["O", 0.3882, 0.6718, 0.3899], ["O", 0.2063, 0.484, 0.6089], ["O", 0.5798, 0.3089, 0.6868], ["Ba", 0.8384, 0.4626, 0.4027], ["Al", 0.9434, 0.546, 0.7155], ["Al", 0.6544, 0.065, 0.6698], ["O", 0.6756, 0.8222, 0.546], ["O", 0.3758, 0.7691, 0.8749], ["Al", 0.5676, 0.4526, 0.5807], ["O", 0.1506, 0.3643, 0.3993], ["O", 0.828, 0.6329, 0.4667], ["O", 0.8934, 0.1815, 0.4503], ["O", 0.1168, 0.168, 0.4536], ["O", 0.0148, 0.8576, 0.7699], ["Al", 0.1228, 0.5037, 0.5535], ["O", 0.2222, 0.5386, 0.8098], ["H", 0.2564, 0.9873, 0.2691], ["H", 0.7188, 0.2717, 0.2133], ["H", 0.8133, 0.88, 0.2549], ["H", 0.5571, 0.1987, 0.2759], ["H", 0.2598, 0.4125, 0.9053], ["H", 0.6829, 0.6026, 0.9329], ["H", 0.1413, 0.8964, 0.8865], ["H", 0.4079, 0.0739, 0.8926]]}, "structure_after_r2scan": {"lattice_angstrom": [[11.46, 0.0, 0.0], [-5.73, 9.924, 0.0], [0.0, 0.0, 26.274]], "sites_fractional": [["Mo", 0.1557, 0.6438, 0.0709], ["Se", 0.8232, 0.3125, 0.0078], ["Se", 0.8243, 0.3099, 0.1335], ["Mo", 0.3215, 0.9765, 0.0703], ["Se", 0.9879, 0.6433, 0.0078], ["Se", 0.991, 0.6469, 0.1336], ["Mo", 0.1554, 0.1442, 0.0705], ["Se", 0.8221, 0.812, 0.0076], ["Se", 0.823, 0.8125, 0.1345], ["Mo", 0.3233, 0.4781, 0.0697], ["Se", 0.989, 0.1444, 0.0072], ["Se", 0.9895, 0.1443, 0.1343], ["Mo", 0.4884, 0.8109, 0.0706], ["Se", 0.1547, 0.4774, 0.0074], ["Se", 0.1582, 0.4777, 0.1336], ["Mo", 0.4864, 0.3085, 0.0712], ["Se", 0.1552, 0.9776, 0.007], ["Se", 0.1556, 0.9777, 0.1339], ["Mo", 0.6557, 0.6461, 0.0714], ["Se", 0.3221, 0.3102, 0.007], ["Se", 0.3207, 0.311, 0.1339], ["Mo", 0.8228, 0.9784, 0.0709], ["Se", 0.4905, 0.6458, 0.0072], ["Se", 0.4877, 0.6446, 0.1341], ["Mo", 0.6552, 0.1449, 0.0705], ["Se", 0.3214, 0.8099, 0.0071], ["Se", 0.3219, 0.8105, 0.1341], ["Mo", 0.8228, 0.4776, 0.072], ["Se", 0.4879, 0.1438, 0.0072], ["Se", 0.487, 0.1417, 0.1339], ["Mo", 0.9886, 0.8118, 0.0704], ["Se", 0.6551, 0.4766, 0.0094], ["Se", 0.6524, 0.4764, 0.1345], ["Mo", 0.99, 0.311, 0.0708], ["Se", 0.6556, 0.978, 0.0075], ["Se", 0.6552, 0.9782, 0.1339], ["O", 0.24, 0.9715, 0.3918], ["Al", 0.9218, 0.7791, 0.5016], ["Al", 0.1909, 0.3958, 0.7738], ["O", 0.0232, 0.2541, 0.774], ["Al", 0.2083, 0.3517, 0.4622], ["O", 0.7923, 0.2998, 0.4919], ["O", 0.6139, 0.5592, 0.5271], ["O", 0.8715, 0.9867, 0.7504], ["O", 0.686, 0.6447, 0.9024], ["O", 0.6555, 0.9698, 0.4685], ["O", 0.5455, 0.4097, 0.2842], ["O", 0.3656, 0.1492, 0.6241], ["O", 0.3935, 0.6139, 0.5312], ["O", 0.7851, 0.1012, 0.828], ["Al", 0.5499, 0.6689, 0.3832], ["Al", 0.6351, 0.2764, 0.5128], ["Al", 0.26, 0.9527, 0.4566], ["Al", 0.1175, 0.0552, 0.4978], ["O", 0.1213, 0.6489, 0.5397], ["O", 0.7833, 0.7678, 0.6886], ["Al", 0.8658, 0.338, 0.6254], ["O", 0.4856, 0.9013, 0.5627], ["O", 0.6468, 0.5063, 0.3896], ["O", 0.3564, 0.8687, 0.4599], ["O", 0.1637, 0.2304, 0.65], ["O", 0.2066, 0.8662, 0.6115], ["O", 0.3509, 0.0188, 0.8663], ["O", 0.0006, 0.2515, 0.2757], ["O", 0.2504, 0.9747, 0.7132], ["Al", 0.6528, 0.5433, 0.4573], ["Al", 0.6174, 0.0874, 0.337], ["O", 0.4934, 0.6411, 0.8236], ["O", 0.2023, 0.5277, 0.308], ["O", 0.2033, 0.4624, 0.713], ["O", 0.7969, 0.7622, 0.8154], ["Al", 0.7224, 0.5986, 0.8439], ["O", 0.6992, 0.1943, 0.3882], ["O", 0.8621, 0.4744, 0.6546], ["Al", 0.0409, 0.4133, 0.273], ["Al", 0.4849, 0.5179, 0.7815], ["O", 0.4553, 0.9638, 0.3627], ["O", 0.954, 0.3764, 0.5699], ["O", 0.9667, 0.4953, 0.3139], ["Al", 0.1003, 0.7753, 0.5644], ["Al", 0.0102, 0.184, 0.4065], ["O", 0.8789, 0.9446, 0.2767], ["Ba", 0.0643, 0.5999, 0.8648], ["O", 0.6884, 0.7905, 0.3529], ["O", 0.0965, 0.684, 0.7141], ["O", 0.421, 0.2437, 0.379], ["Al", 0.9257, 0.2655, 0.5151], ["Al", 0.2827, 0.5052, 0.3618], ["O", 0.1041, 0.7419, 0.2841], ["Al", 0.1448, 0.8323, 0.7478], ["O", 0.967, 0.8218, 0.3558], ["O", 0.9204, 0.9332, 0.4908], ["Al", 0.3561, 0.8128, 0.3961], ["Al", 0.5026, 0.9465, 0.5006], ["Al", 0.9228, 0.0915, 0.8031], ["Ba", 0.3539, 0.7157, 0.7271], ["O", 0.484, 0.0334, 0.6638], ["O", 0.5549, 0.1147, 0.4874], ["O", 0.025, 0.5017, 0.2221], ["O", 0.1115, 0.8796, 0.4941], ["Al", 0.8793, 0.0973, 0.2968], ["Al", 0.4135, 0.2689, 0.4469], ["Al", 0.967, 0.5969, 0.2542], ["Ba", 0.4011, 0.19, 0.7688], ["Al", 0.3723, 0.541, 0.59], ["O", 0.8295, 0.5309, 0.841], ["O", 0.3051, 0.5064, 0.9112], ["O", 0.4326, 0.505, 0.3536], ["Al", 0.7888, 0.9684, 0.5058], ["O", 0.6736, 0.9368, 0.6452], ["Al", 0.515, 0.4092, 0.3481], ["Al", 0.8587, 0.8798, 0.3435], ["Ba", 0.9346, 0.9811, 0.6241], ["O", 0.1104, 0.389, 0.5037], ["O", 0.6628, 0.2976, 0.2287], ["Al", 0.6627, 0.1102, 0.7915], ["Al", 0.9058, 0.2711, 0.7344], ["O", 0.7913, 0.5437, 0.7346], ["O", 0.9845, 0.0271, 0.8487], ["Al", 0.2671, 0.2204, 0.6036], ["Al", 0.9747, 0.8767, 0.8344], ["O", 0.6454, 0.5428, 0.635], ["O", 0.6423, 0.2501, 0.7985], ["O", 0.5035, 0.6781, 0.6257], ["Al", 0.5765, 0.8429, 0.5938], ["O", 0.393, 0.3958, 0.5901], ["O", 0.5929, 0.6656, 0.4471], ["O", 0.9427, 0.7644, 0.5665], ["O", 0.7351, 0.1369, 0.7276], ["O", 0.5849, 0.3592, 0.47], ["Al", 0.3709, 0.8905, 0.8371], ["Ba", 0.6572, 0.8622, 0.8723], ["Al", 0.1358, 0.6334, 0.3217], ["O", 0.9322, 0.0645, 0.3587], ["Al", 0.671, 0.4481, 0.2432], ["Al", 0.7161, 0.1459, 0.4487], ["O", 0.9026, 0.4125, 0.7587], ["O", 0.3055, 0.1151, 0.478], ["Al", 0.5553, 0.6697, 0.5106], ["O", 0.2428, 0.0061, 0.303], ["Al", 0.5442, 0.2059, 0.633], ["O", 0.3261, 0.3691, 0.7843], ["O", 0.8205, 0.5934, 0.241], ["Al", 0.3483, 0.6065, 0.8568], ["O", 0.149, 0.119, 0.5587], ["O", 0.7184, 0.0664, 0.2956], ["O", 0.5202, 0.1493, 0.3056], ["O", 0.2291, 0.8091, 0.7987], ["Al", 0.7457, 0.4229, 0.7886], ["Al", 0.1267, 0.8578, 0.3416], ["O", 0.7036, 0.2014, 0.6259], ["O", 0.047, 0.8215, 0.8801], ["Al", 0.3111, 0.9866, 0.6519], ["O", 0.5975, 0.3164, 0.5739], ["Al", 0.6175, 0.661, 0.6704], ["O", 0.1843, 0.7336, 0.3745], ["O", 0.6014, 0.4705, 0.8035], ["O", 0.372, 0.3919, 0.4604], ["O", 0.9605, 0.2994, 0.6696], ["O", 0.5158, 0.5963, 0.7226], ["Al", 0.3795, 0.0827, 0.3495], ["Al", 0.7098, 0.4697, 0.6767], ["Al", 0.8482, 0.827, 0.7484], ["Al", 0.1383, 0.3644, 0.6596], ["O", 0.5139, 0.9569, 0.798], ["O", 0.8625, 0.1083, 0.5456], ["O", 0.3893, 0.6786, 0.3878], ["O", 0.2055, 0.4855, 0.608], ["O", 0.5795, 0.3098, 0.6866], ["Ba", 0.8503, 0.4685, 0.4041], ["Al", 0.9429, 0.545, 0.7146], ["Al", 0.6518, 0.0643, 0.6689], ["O", 0.6734, 0.8226, 0.5437], ["O", 0.3727, 0.7654, 0.8753], ["Al", 0.5675, 0.4535, 0.5787], ["O", 0.1518, 0.3688, 0.3977], ["O", 0.8303, 0.6365, 0.4655], ["O", 0.8933, 0.1865, 0.4483], ["O", 0.1153, 0.1713, 0.4526], ["O", 0.0114, 0.8519, 0.7698], ["Al", 0.12, 0.5044, 0.5528], ["O", 0.2137, 0.5296, 0.8132], ["H", 0.2553, 0.9983, 0.2674], ["H", 0.7369, 0.2825, 0.2227], ["H", 0.8154, 0.8843, 0.2521], ["H", 0.5549, 0.2085, 0.2759], ["H", 0.2782, 0.4132, 0.9069], ["H", 0.6443, 0.5798, 0.9291], ["H", 0.1351, 0.8956, 0.8895], ["H", 0.4089, 0.0743, 0.8931]]}, "definitions": "The barrier for holes is the channel's valence edge less the insulator's, and that for electrons is the insulator's conduction edge less the channel's. By our own rule, the glass's valence edge passes over one filled level for every 20 anions, which in oxides usually puts it 0.2 to 0.7 eV under the highest, and with nitrogen can put it further. Its conduction edge passes over up to as many empty levels that are spread over fewer than ten atoms.", "run_times": ["r²SCAN and HSE06 on the channel in our DFT code, 2 runs (3 to 12 atoms): 10 to 58 s each on 16 vCPUs (AMD EPYC).", "melt, quench and vibrations of the glass with PET-MAD, 6 runs (120 atoms): 1,122 to 2,583 s each on 4 vCPUs (AMD EPYC, Intel Xeon).", "r²SCAN relaxation of the glass in our DFT code, 6 runs (120 atoms): 113 to 193 s each on 16 vCPUs (AMD EPYC, Intel Xeon).", "levels of the glass in our DFT code, once with HSE06 and twice with dielectric-dependent PBE0, 6 runs (120 atoms): 149 to 321 s each on 16 vCPUs (AMD EPYC, Intel Xeon).", "melt and quench of the film with PET-MAD, 16 runs (154 atoms): 941 to 3,355 s each on 4 vCPUs (AMD EPYC, Intel Xeon).", "relaxation of the sheet on the film with PET-MAD and D3, 16 runs (190 atoms): 416 to 954 s each on 4 vCPUs (AMD EPYC, Intel Xeon).", "r²SCAN+rVV10 relaxation of the stack in our DFT code, 16 runs (190 atoms): 68 to 245 s each on 16 vCPUs (AMD EPYC, Intel Xeon)."]}